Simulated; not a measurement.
{"formula": "VZn6", "space_group": "Fm-3m", "property": "plasma frequency and Fermi velocity", "method": {"name": "r²SCAN", "program": "The DFT code and BoltzTraP2 26.3.1", "known_error": "In our tests on 28 metals, its plasma frequencies missed the measured ones by 13% in the median and were mostly too high, most of all in the magnets Fe and FeSn, at 1.7 and 2.6 times the measured."}, "notes": ["BoltzTraP2 interpolated the bands from 413 irreducible k-points. The sums over the Fermi surface are at 300 K, without spin–orbit coupling. The plasma frequency is Drude's, unscreened. All electrons are taken to have one mean free path λ, which isn't calculated. Correlations that make electrons heavier are left out.", "These are the figures of the magnetic order that is given, and can change much with that order.", "The remaining notes are on the crystal's structure and ground state.", "r²SCAN can give a metal moments that are too large, or that the real one lacks, and can choose the wrong order."], "values": {"plasma_frequency_eV": 4.7, "rms_fermi_velocity_1e5_m_per_s": 5.28, "resistivity_times_mean_free_path_1e-16_ohm_m2": 14.0, "spin_polarisation_of_current_percent": -48}, "structure": {"cell": {"a": 7.578}, "sites": [["V", "4a", 0, 0, 0], ["Zn", "24d", 0, 0.25, 0.25]], "relaxed_in": "r²SCAN", "starting_structure": "a calculated one, made by putting other elements into a structure from the Materials Project or the Crystallography Open Database and relaxing it with the learned potential PET-OMat"}, "ground_state": {"method": "r²SCAN", "program": "dft", "energy_above_hull_meV_per_atom": 44, "magnetic_order": "ferromagnetic"}, "notes_on_the_results": {"notes": ["The mean plasma frequency is 2.40 eV for the majority spin and 4.04 eV for the minority spin, which add in squares. In these sums the two spins have 0.06 and 0.42 states per eV and atom, with root-mean-square velocities of 7.83 and 4.84 × 10⁵ m/s. With one relaxation time, the current's spin polarisation is 48%, in favour of the minority spin."]}, "run_times": {"this_property": ["r²SCAN single point with band energies, 2 runs (7 atoms, 9×9×9 k-mesh, spin-polarised): 16 s (bands at 35 k-points) and 17 s (bands at 72 k-points) on 4 vCPUs (AMD EPYC).", "r²SCAN single point with band energies, 5 runs (7 atoms, 9×9×9 k-mesh, spin-polarised): from 10 s (bands at 165 k-points) to 19 s (bands at 320 k-points) on 16 vCPUs (AMD EPYC), summing to 78 s.", "BoltzTraP2, band interpolation and Boltzmann transport, 4 runs (7 atoms, 6 bands): from 12 s (35 irreducible k-points) to 23 s (165 irreducible k-points) on 4 vCPUs (AMD EPYC), summing to 68 s.", "Together these used 28 vCPU-minutes."]}}